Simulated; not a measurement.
{"formula": "NaLuO2", "space_group": "R-3m", "property": "band gap", "method": {"name": "HSE06, without phonons or spin–orbit coupling, but for the values that name the coupling", "program": "dft", "known_error": "In our tests on crystals other than halides to which it gave 4 to 6 eV, HSE06 missed 14 measured band gaps by 0.4 eV on average, nearly always too narrow, and 28 edges of absorption by as much, either way."}, "notes": ["The change that spin–orbit coupling makes to the gap is from HSE06 made self-consistent with it."], "values": {"band_gap_eV": 5.59, "gap_type": "direct", "valence_top_at": "Γ", "conduction_bottom_at": "Γ", "least_direct_gap_eV": 5.59, "band_gap_with_spin_orbit_eV": 5.55, "least_direct_gap_with_spin_orbit_eV": 5.55}, "structure": {"cell": {"a": 3.317, "c": 16.441}, "sites": [["Na", "3a", 0, 0, 0], ["Lu", "3b", 0, 0, 0.5], ["O", "6c", 0, 0, 0.2371]], "relaxed_in": "r²SCAN", "starting_structure": "a calculated one from the Materials Project"}, "ground_state": {"method": "r²SCAN", "program": "dft", "energy_above_hull_meV_per_atom": 0, "band_gap_eV": 4.42, "magnetic_order": "none"}, "run_times": {"this_property": ["HSE06 single point with band energies (4 atoms, 108 k-points, bands at 2 k-points): 5 s on 16 vCPUs (AMD EPYC).", "r²SCAN+SOC single point with band energies (4 atoms, 108 k-points, with a search for the band edges over many further k-points): 10 s on 4 vCPUs (Intel Xeon Platinum 8175M).", "HSE06+SOC single point (4 atoms, 108 k-points): 29 s on 16 vCPUs (Intel Xeon).", "Together these used 9.7 vCPU-minutes."]}}